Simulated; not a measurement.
{"formula": "NbN2F5", "space_group": "Imm2", "property": "piezoelectric response", "method": {"name": "r²SCAN+rVV10, from the Berry phases and stresses of strained cells, the Born charges and the vibrations at Γ, at 0 K, with the response to a field in r²SCAN", "program": "dft", "known_error": "In our tests of r²SCAN on three crystals like wurtzite, d₃₃ was 2 to 20% from the measured one, and a soft crystal's coefficients, or those whose electrons' and atoms' parts largely cancel, can be much further off."}, "notes": ["The coefficients are the independent ones of one domain, in Voigt's notation, with x along a and y in the plane of a and b. e is for a held strain, and d for a free crystal. Both change sign in the inverted crystal.", "The remaining notes are on the crystal's structure and ground state.", "The gap of a halide in r²SCAN+rVV10 is typically 25 to 35% too narrow, by our tests."], "caution": "Some of these results are doubtful; see the notes after them.", "values": {"largest_longitudinal_e_C_per_m2": null, "largest_longitudinal_d_pC_per_N": null, "largest_shear_d_pC_per_N": null, "size_of_hydrostatic_d_pC_per_N": null, "largest_longitudinal_g_mV_m_per_N": null, "largest_thickness_coupling_k2_percent": null, "largest_shear_thickness_coupling_k2_percent": null, "largest_clamped_film_e31f_C_per_m2": null, "largest_harvesting_figure_GPa": null, "e_C_per_m2": null, "d_pC_per_N": null}, "structure": {"cell": {"a": 7.185, "b": 8.498, "c": 4.198}, "sites": [["Nb", "2a", 0, 0, 0], ["N", "4c", 0.4239, 0, 0.4026], ["F", "2a", 0, 0, 0.4517], ["F", "8e", 0.1786, 0.152, 0.912]], "relaxed_in": "r²SCAN+rVV10", "starting_structure": "a calculated one from the Alexandria database"}, "ground_state": {"method": "r²SCAN+rVV10", "program": "dft", "energy_above_hull_meV_per_atom": 61, "magnetic_order": "none"}, "notes_on_the_results": {"notes": ["The numbers that follow are only as calculated, and are too unsure to count as results. With the atoms free, the lowest eigenvalue of the elastic constants, which counts a shear's constant twice, is 0.5 GPa. That rests on the vibration at 61 cm⁻¹, a small error in which would change it greatly, so the calculation can't tell whether the crystal is mechanically stable.", "Piezoelectric stress coefficients, with x along a and y in the plane of a and b: e₁₅ = −0.05, e₂₄ = −0.05, e₃₁ = −0.09, e₃₂ = −0.05 and e₃₃ = 1.18 C/m². Strain coefficients, for a free crystal, as calculated but too unsure to count: d₁₅ = −7.1, d₂₄ = −4.6, d₃₁ = −21.1, d₃₂ = −10.8 and d₃₃ = 27.9 pC/N.", "Elastic constants, with the atoms free and no field: C₁₁ = 15.7, C₁₂ = 1.8, C₁₃ = 9.2, C₂₂ = 19.9, C₂₃ = 7.4, C₃₃ = 52.2, C₄₄ = 9.8, C₅₅ = 7.7 and C₆₆ = 0.2 GPa.", "The longitudinal e is largest in size along c, at +1.18 C/m². Of that, −0.09 comes from the electrons with the atoms held, and +1.27 from the atoms' shifts, to which the vibration at 557 cm⁻¹ (89% F and 11% Nb, by kinetic energy) gives +0.74.", "A plate's most nearly longitudinal thickness vibration has a coupling k² of up to 40.4%, with the plate's normal along c. Along it, the static permittivity with the cell held is 4.5, and the stiffness against stretching is 52 GPa. A shear thickness vibration's k² is up to 14.9%, with the normal along (x, y, z) = (0.60, 0.49, 0.63). Its motion is along (x, y, z) = (0.77, 0.57, −0.29), with an e of 0.19 C/m² in size and a stiffness at zero field of 6.1 GPa. The static permittivity along that normal is 3.7.", "In a film that its substrate holds in the plane, the transverse coefficient e₃₁,f, which is the charge on its faces for a stretch in the plane, is up to 0.34 C/m² in size, with the film's normal along (x, y, z) = (0.33, 0.87, 0.37). With that normal, e₃₁,f is +0.34 C/m² for a stretch along (x, y, z) = (−0.03, −0.38, 0.92), against 0.00 for one across that. Of the +0.34, −0.16 comes from the electrons with the atoms held, and +0.50 from the atoms' shifts. The harvesting figure e₃₁,f²/ε is up to 3.9 GPa, with the normal along (x, y, z) = (0.27, 0.90, 0.34), where e₃₁,f is 0.33 C/m² in size and the film's relative permittivity is 3.3.", "In size, the largest longitudinal d is 27.9 pC/N, along c. The largest voltage coefficient g of a plate with electrodes on its faces, which is d over the free crystal's permittivity, both along its normal, is 372 mV m/N, along c. The largest shear coefficient of any cut is 39.1 pC/N in size, with the field along (x, y, z) = (0.56, 0.00, 0.83), and the shear in a plane that contains the field. The hydrostatic coefficient is too unsure to count as a result, since a small error in the forces would change it by more than a quarter. For a field along the polar axis, in whichever sense gives the larger result, the least of the three principal strain coefficients is −21.1 pC/N.", "Those oversensitive figures came out as follows: the hydrostatic coefficient 4.0 pC/N."]}, "run_times": {"this_property": ["r²SCAN+rVV10 finite-difference Γ-point phonons with their ground state (8 atoms, 80 k-points): 57 s on 16 vCPUs (Intel Xeon).", "r²SCAN DFPT permittivity and Born charges with their ground state (8 atoms, 80 k-points, further k-points of its own for the field's response): 24 s on 4 vCPUs (Intel Xeon).", "r²SCAN+rVV10 single point with Berry-phase polarisation, 7 runs (8 atoms, 6×6×6 k-mesh): 9 to 22 s each on 4 vCPUs, summing to 96 s.", "Together these used 23 vCPU-minutes."]}}